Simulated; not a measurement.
{"material": "amorphous Si₀.₈Zr₀.₂O₂ on Si", "family": "amorphous insulators on silicon, germanium and other cubic channels", "design": {"channel": "Si", "host": "Si", "guest": "Zr", "share": 0.2, "nitrogen": 0}, "what": "one periodic stack of amorphous Si₀.₈Zr₀.₂O₂ and Si(001), with two interfaces", "formula": "Zr8O96Si120", "method": "A stack is periodic, with two abrupt interfaces on Si(001), and has no native oxide, interlayer, hydrogen or fixed charge. The insulator has just enough extra anions to take the electrons of the faces' cut bonds. The insulator was melted and quenched between the faces by the learned potential PET-MAD, with every mass set to 25 u, under restraints that keep the channel whole, its back bonds free of anions, the anions apart and the film unpolarised. Then r²SCAN relaxed it for up to about eight steps at one k-point, with the channel's inner planes held, and lined up the two sides by the potentials at their atoms. The insulator's edges are medians over 6 cells of the glass alone, which PET-MAD quenched and r²SCAN relaxed. They are from PBE0 with 1/ε∞ of exact exchange, in one snapshot of PET-MAD's zero-point and 300 K vibrations. The channel's edges are HSE06's at r²SCAN's lattice, with the valence edge raised as spin–orbit coupling raises r²SCAN's. The code is our DFT code, but for the channel's lattice and spin–orbit shift and the glass's ε∞, which are VASP's.", "check_against_measurements": {"summary": "This method failed its check, against internal photoemission from one group on 12 channels and photoemission from seven groups on silicon. Between channels, a change in the insulator's conduction edge over the channel's valence edge was 0.68 eV off (root mean square), where 0.5 was allowed and predicting no change gives 0.70. A change of insulator was 0.69 eV off for electrons, against 0.64, and 0.87 for holes, against 0.92. Without silica, both were about twice as far off as predicting no change. Against internal photoemission, the conduction edges of insulators other than silica lay 0.5 eV too low on silicon, on average, and 0.5 eV too high on germanium. Barriers for holes were 0.7 eV too high on average, and Al₂O₃'s and HfO₂'s on silicon 0.9 to 2.3 eV too high. Nine of the alloy channels weren't compared, SiGe among them. The channel's gap, which the barrier for electrons subtracts, is unchecked, as are the density, the permittivity and the bonds.", "properties": {}}, "caveats": ["The potential feels no long-range field, and it sets where the ions near the interface end up, and so the interface's dipole. Melting eight pairs again in r²SCAN moved their mean barriers by up to 0.7 eV, and the standard errors leave that out.", "A stack has a gap if r²SCAN gives it over 0.3 eV at its one k-point. The others are averaged in, and the mean is unsound if they are the majority.", "By our own rule, a cell is partly crystallised if its cations' strongest Bragg peak is over half a perfect crystal's. Glassy ones have 0.15 to 0.4 of it, and some lie between.", "The hybrid's gaps of these glasses can miss those of real films by about 2 eV either way. Silica's is 9.9 eV against a measured 8.9 (Afanas'ev and Stesmans, 2000)."], "against_photoemission": "This very pair wasn't compared. In the check's SiO₂ on Si, the insulator's conduction edge over the channel's valence edge is 0.11 eV below the median of 3 series of measurements (whose values span 0.2 eV), and the barrier for holes is 1.13 eV above the median of 5 series of measurements (whose values span 0.5 eV). This design may miss by another amount.", "this_stack": {"electron_barrier_ev": 2.419, "hole_barrier_ev": 5.444, "r2scan_gap_at_one_k_point_ev": 1.176}, "mean_of_all_stacks": {"electron_barrier_ev": 2.382, "hole_barrier_ev": 5.482, "percent_with_a_gap": 80.0}, "partly_crystallised": false, "strongest_bragg_peak_of_the_cations": 0.236, "mean_atom_of_the_channel_faces": {"bonds_to_insulator_anions": 2.0, "bonds_to_insulator_cations": 0.0, "bonds_along_the_face": 0.0, "share_with_under_four_bonds": 0.0}, "largest_force_left_ev_angstrom": 0.208, "quench_ps": 13.8, "structure_from_learned_potential": {"lattice_angstrom": [[10.88, 0.0, 0.0], [0.0, 10.88, 0.0], [0.0, 0.0, 32.775]], "sites_fractional": [["Si", 0.9947, 0.028, 0.4094], ["Si", 0.2056, 0.2281, 0.4186], ["Si", 0.0165, 0.473, 0.4191], ["Si", 0.2771, 0.8146, 0.4191], ["Si", 0.4963, 0.0012, 0.4021], ["Si", 0.6932, 0.2102, 0.4148], ["Si", 0.5018, 0.5307, 0.423], ["Si", 0.7359, 0.7123, 0.4199], ["Si", 0.1255, 0.3679, 0.3701], ["Si", 0.3578, 0.1326, 0.3722], ["Si", 0.118, 0.883, 0.3743], ["Si", 0.3696, 0.6427, 0.3793], ["Si", 0.6048, 0.3779, 0.379], ["Si", 0.857, 0.1375, 0.3707], ["Si", 0.6328, 0.8607, 0.3735], ["Si", 0.8821, 0.6093, 0.3792], ["Si", 0.9948, 0.2504, 0.3302], ["Si", 0.2444, 0.9994, 0.3309], ["Si", 0.9972, 0.7448, 0.3349], ["Si", 0.2541, 0.5046, 0.3345], ["Si", 0.4929, 0.2533, 0.3328], ["Si", 0.7492, 0.9947, 0.3315], ["Si", 0.4983, 0.7469, 0.3324], ["Si", 0.7467, 0.4941, 0.3357], ["Si", 0.125, 0.125, 0.2904], ["Si", 0.375, 0.375, 0.2904], ["Si", 0.125, 0.625, 0.2904], ["Si", 0.375, 0.875, 0.2904], ["Si", 0.625, 0.125, 0.2904], ["Si", 0.875, 0.375, 0.2904], ["Si", 0.625, 0.625, 0.2904], ["Si", 0.875, 0.875, 0.2904], ["Si", 0.0, 0.0, 0.249], ["Si", 0.25, 0.25, 0.249], ["Si", 0.0, 0.5, 0.249], ["Si", 0.25, 0.75, 0.249], ["Si", 0.5, 0.0, 0.249], ["Si", 0.75, 0.25, 0.249], ["Si", 0.5, 0.5, 0.249], ["Si", 0.75, 0.75, 0.249], ["Si", 0.125, 0.375, 0.2075], ["Si", 0.375, 0.125, 0.2075], ["Si", 0.125, 0.875, 0.2075], ["Si", 0.375, 0.625, 0.2075], ["Si", 0.625, 0.375, 0.2075], ["Si", 0.875, 0.125, 0.2075], ["Si", 0.625, 0.875, 0.2075], ["Si", 0.875, 0.625, 0.2075], ["Si", 0.0, 0.25, 0.166], ["Si", 0.25, 0.0, 0.166], ["Si", 0.0, 0.75, 0.166], ["Si", 0.25, 0.5, 0.166], ["Si", 0.5, 0.25, 0.166], ["Si", 0.75, 0.0, 0.166], ["Si", 0.5, 0.75, 0.166], ["Si", 0.75, 0.5, 0.166], ["Si", 0.125, 0.125, 0.1245], ["Si", 0.375, 0.375, 0.1245], ["Si", 0.125, 0.625, 0.1245], ["Si", 0.375, 0.875, 0.1245], ["Si", 0.625, 0.125, 0.1245], ["Si", 0.875, 0.375, 0.1245], ["Si", 0.625, 0.625, 0.1245], ["Si", 0.875, 0.875, 0.1245], ["Si", 0.0098, 0.9939, 0.0842], ["Si", 0.2464, 0.2531, 0.0819], ["Si", 0.0078, 0.4936, 0.0846], ["Si", 0.2591, 0.7405, 0.0824], ["Si", 0.506, 0.9981, 0.0812], ["Si", 0.7591, 0.2385, 0.0851], ["Si", 0.4994, 0.4988, 0.08], ["Si", 0.748, 0.7491, 0.0826], ["Si", 0.1244, 0.3772, 0.0374], ["Si", 0.3692, 0.1231, 0.0428], ["Si", 0.1361, 0.8691, 0.0433], ["Si", 0.3729, 0.6213, 0.0335], ["Si", 0.6378, 0.3648, 0.0457], ["Si", 0.8838, 0.1114, 0.0431], ["Si", 0.6342, 0.8727, 0.0364], ["Si", 0.8811, 0.6182, 0.0468], ["Si", 0.9779, 0.2577, 0.0014], ["Si", 0.2748, 0.9736, 0.0003], ["Si", 0.0051, 0.7425, 0.0066], ["Si", 0.206, 0.5295, 0.9903], ["Si", 0.511, 0.2388, 0.007], ["Si", 0.8059, 0.9599, 0.9976], ["Si", 0.4862, 0.7707, 0.9942], ["Si", 0.7847, 0.4708, 0.0065], ["O", 0.6234, 0.8846, 0.8378], ["O", 0.1783, 0.6073, 0.5277], ["O", 0.8774, 0.3636, 0.9886], ["O", 0.3792, 0.8754, 0.9849], ["Si", 0.581, 0.6434, 0.669], ["Si", 0.267, 0.3625, 0.9088], ["Si", 0.5156, 0.528, 0.8653], ["Si", 0.8118, 0.9085, 0.4774], ["O", 0.9676, 0.7853, 0.8614], ["O", 0.2582, 0.8165, 0.5572], ["O", 0.738, 0.2409, 0.4607], ["Si", 0.3195, 0.7179, 0.786], ["O", 0.5616, 0.7274, 0.5101], ["O", 0.6617, 0.0134, 0.7038], ["O", 0.3638, 0.0595, 0.7582], ["O", 0.2216, 0.8177, 0.4653], ["Si", 0.3327, 0.5681, 0.7073], ["Si", 0.7956, 0.08, 0.6999], ["O", 0.8277, 0.1012, 0.6521], ["O", 0.1219, 0.6249, 0.8854], ["O", 0.9059, 0.8469, 0.9854], ["O", 0.9761, 0.559, 0.8257], ["O", 0.1171, 0.5252, 0.451], ["O", 0.738, 0.826, 0.9063], ["O", 0.3793, 0.5792, 0.8729], ["Zr", 0.3762, 0.2289, 0.7387], ["O", 0.2542, 0.838, 0.7679], ["O", 0.6034, 0.6506, 0.8578], ["O", 0.7304, 0.269, 0.8011], ["O", 0.4405, 0.7571, 0.8111], ["Si", 0.534, 0.3508, 0.9274], ["O", 0.1027, 0.1185, 0.4293], ["O", 0.0373, 0.7502, 0.6548], ["O", 0.0252, 0.5029, 0.6485], ["O", 0.5727, 0.7869, 0.6529], ["O", 0.1008, 0.5054, 0.7569], ["O", 0.376, 0.2336, 0.5996], ["O", 0.8896, 0.9672, 0.4396], ["O", 0.9181, 0.3767, 0.7727], ["O", 0.4248, 0.5026, 0.4649], ["O", 0.4082, 0.4723, 0.6018], ["O", 0.205, 0.3713, 0.6259], ["Si", 0.9681, 0.0841, 0.5281], ["O", 0.9522, 0.1444, 0.7805], ["O", 0.2441, 0.459, 0.947], ["O", 0.6178, 0.8919, 0.5634], ["O", 0.2115, 0.6216, 0.6867], ["Si", 0.9793, 0.6394, 0.8684], ["O", 0.5502, 0.721, 0.9533], ["O", 0.8883, 0.9593, 0.516], ["O", 0.438, 0.1947, 0.6806], ["O", 0.3514, 0.9201, 0.6969], ["O", 0.9169, 0.1139, 0.5737], ["Zr", 0.2562, 0.9291, 0.5122], ["O", 0.7746, 0.0457, 0.9568], ["O", 0.0195, 0.184, 0.9604], ["O", 0.0162, 0.9278, 0.7927], ["Si", 0.3077, 0.3651, 0.5903], ["O", 0.2067, 0.0289, 0.9603], ["O", 0.4543, 0.5785, 0.6801], ["O", 0.0355, 0.7779, 0.5758], ["O", 0.5119, 0.293, 0.7689], ["O", 0.8703, 0.6058, 0.7553], ["Si", 0.7222, 0.6081, 0.7516], ["O", 0.2431, 0.3026, 0.459], ["O", 0.0884, 0.33, 0.6982], ["O", 0.5894, 0.103, 0.4231], ["Zr", 0.6764, 0.5742, 0.5127], ["Si", 0.0769, 0.3607, 0.6497], ["Si", 0.966, 0.5152, 0.7789], ["O", 0.935, 0.3633, 0.44], ["Si", 0.6179, 0.3645, 0.7924], ["O", 0.6236, 0.5757, 0.6258], ["O", 0.6676, 0.939, 0.4854], ["O", 0.3021, 0.4237, 0.7172], ["Si", 0.5554, 0.4543, 0.6011], ["O", 0.4371, 0.9503, 0.5116], ["O", 0.1953, 0.6313, 0.6077], ["Zr", 0.9772, 0.9573, 0.8509], ["O", 0.6813, 0.6367, 0.7048], ["O", 0.2125, 0.2757, 0.7648], ["O", 0.1004, 0.6408, 0.9829], ["O", 0.2323, 0.6354, 0.8152], ["O", 0.0735, 0.0461, 0.8935], ["O", 0.5818, 0.3253, 0.6259], ["O", 0.6332, 0.6068, 0.4385], ["O", 0.7933, 0.2101, 0.7254], ["Si", 0.6949, 0.9374, 0.8776], ["Si", 0.4839, 0.2099, 0.6326], ["O", 0.8015, 0.4392, 0.5001], ["O", 0.3965, 0.9089, 0.4254], ["Si", 0.2741, 0.9564, 0.7382], ["Si", 0.2334, 0.5667, 0.8591], ["Si", 0.5845, 0.7547, 0.8202], ["O", 0.8005, 0.7606, 0.4636], ["O", 0.9016, 0.9948, 0.7207], ["Si", 0.6495, 0.1111, 0.9401], ["O", 0.5504, 0.4271, 0.8319], ["Si", 0.5656, 0.8758, 0.5166], ["Si", 0.946, 0.1102, 0.6216], ["O", 0.581, 0.4857, 0.9089], ["O", 0.0048, 0.2446, 0.6314], ["Zr", 0.5158, 0.9642, 0.6729], ["O", 0.6466, 0.2542, 0.9231], ["O", 0.1121, 0.0454, 0.5232], ["O", 0.6671, 0.4765, 0.7644], ["O", 0.2143, 0.4192, 0.8661], ["Si", 0.1243, 0.1193, 0.9322], ["O", 0.7351, 0.5543, 0.9701], ["O", 0.8101, 0.0146, 0.8605], ["O", 0.8393, 0.8375, 0.62], ["Si", 0.8546, 0.3165, 0.4791], ["Si", 0.9884, 0.8408, 0.6185], ["Zr", 0.7024, 0.6536, 0.9213], ["O", 0.6007, 0.4672, 0.555], ["Si", 0.0056, 0.0213, 0.7553], ["Si", 0.1149, 0.6247, 0.649], ["O", 0.4128, 0.3338, 0.8993], ["Si", 0.163, 0.3844, 0.7366], ["O", 0.5622, 0.1199, 0.9801], ["O", 0.0281, 0.9839, 0.6274], ["O", 0.139, 0.0206, 0.7318], ["Zr", 0.6968, 0.7655, 0.595], ["O", 0.5344, 0.0705, 0.6256], ["O", 0.9342, 0.211, 0.5031], ["O", 0.7697, 0.6615, 0.5539], ["Si", 0.1648, 0.7015, 0.5649], ["O", 0.8679, 0.5975, 0.8972], ["O", 0.2101, 0.2312, 0.9175], ["O", 0.4798, 0.3488, 0.9732], ["O", 0.3684, 0.6327, 0.7494], ["O", 0.2663, 0.375, 0.5438], ["O", 0.6648, 0.7124, 0.7815], ["Si", 0.8477, 0.2475, 0.7701], ["O", 0.6017, 0.0275, 0.9027], ["Zr", 0.251, 0.4691, 0.4908]]}, "structure_after_r2scan": {"lattice_angstrom": [[10.88, 0.0, 0.0], [0.0, 10.88, 0.0], [0.0, 0.0, 32.775]], "sites_fractional": [["Si", 0.9983, 0.029, 0.4078], ["Si", 0.2083, 0.2277, 0.4161], ["Si", 0.0164, 0.475, 0.4162], ["Si", 0.2792, 0.8167, 0.4181], ["Si", 0.4978, 0.0019, 0.4019], ["Si", 0.6938, 0.2119, 0.4137], ["Si", 0.503, 0.5329, 0.4218], ["Si", 0.7348, 0.7144, 0.4188], ["Si", 0.1261, 0.3677, 0.3687], ["Si", 0.36, 0.1322, 0.3718], ["Si", 0.1204, 0.8832, 0.3737], ["Si", 0.3709, 0.6449, 0.379], ["Si", 0.6059, 0.3795, 0.3787], ["Si", 0.8582, 0.1386, 0.3704], ["Si", 0.6338, 0.8627, 0.3734], ["Si", 0.8813, 0.6116, 0.3788], ["Si", 0.9949, 0.2501, 0.3294], ["Si", 0.2458, 0.0006, 0.3304], ["Si", 0.998, 0.7459, 0.3344], ["Si", 0.2554, 0.5052, 0.3338], ["Si", 0.494, 0.2539, 0.3325], ["Si", 0.7506, 0.9955, 0.3312], ["Si", 0.4998, 0.7486, 0.332], ["Si", 0.7471, 0.4952, 0.3352], ["Si", 0.125, 0.125, 0.2904], ["Si", 0.375, 0.375, 0.2904], ["Si", 0.125, 0.625, 0.2904], ["Si", 0.375, 0.875, 0.2904], ["Si", 0.625, 0.125, 0.2904], ["Si", 0.875, 0.375, 0.2904], ["Si", 0.625, 0.625, 0.2904], ["Si", 0.875, 0.875, 0.2904], ["Si", 0.0, 0.0, 0.249], ["Si", 0.25, 0.25, 0.249], ["Si", 0.0, 0.5, 0.249], ["Si", 0.25, 0.75, 0.249], ["Si", 0.5, 0.0, 0.249], ["Si", 0.75, 0.25, 0.249], ["Si", 0.5, 0.5, 0.249], ["Si", 0.75, 0.75, 0.249], ["Si", 0.125, 0.375, 0.2075], ["Si", 0.375, 0.125, 0.2075], ["Si", 0.125, 0.875, 0.2075], ["Si", 0.375, 0.625, 0.2075], ["Si", 0.625, 0.375, 0.2075], ["Si", 0.875, 0.125, 0.2075], ["Si", 0.625, 0.875, 0.2075], ["Si", 0.875, 0.625, 0.2075], ["Si", 0.0, 0.25, 0.166], ["Si", 0.25, 0.0, 0.166], ["Si", 0.0, 0.75, 0.166], ["Si", 0.25, 0.5, 0.166], ["Si", 0.5, 0.25, 0.166], ["Si", 0.75, 0.0, 0.166], ["Si", 0.5, 0.75, 0.166], ["Si", 0.75, 0.5, 0.166], ["Si", 0.125, 0.125, 0.1245], ["Si", 0.375, 0.375, 0.1245], ["Si", 0.125, 0.625, 0.1245], ["Si", 0.375, 0.875, 0.1245], ["Si", 0.625, 0.125, 0.1245], ["Si", 0.875, 0.375, 0.1245], ["Si", 0.625, 0.625, 0.1245], ["Si", 0.875, 0.875, 0.1245], ["Si", 0.0088, 0.9955, 0.0842], ["Si", 0.2459, 0.2542, 0.0821], ["Si", 0.0065, 0.4952, 0.0845], ["Si", 0.2573, 0.7427, 0.0819], ["Si", 0.5067, 0.9989, 0.0811], ["Si", 0.7564, 0.2409, 0.0849], ["Si", 0.4973, 0.5007, 0.0801], ["Si", 0.7476, 0.75, 0.0825], ["Si", 0.1242, 0.3795, 0.0373], ["Si", 0.3707, 0.1264, 0.043], ["Si", 0.1366, 0.8746, 0.0426], ["Si", 0.3714, 0.6231, 0.0327], ["Si", 0.6376, 0.3709, 0.0454], ["Si", 0.8823, 0.1138, 0.0434], ["Si", 0.6341, 0.8741, 0.0359], ["Si", 0.8809, 0.6211, 0.0464], ["Si", 0.977, 0.2603, 0.0026], ["Si", 0.2787, 0.9782, 0.0], ["Si", 0.005, 0.7471, 0.0066], ["Si", 0.203, 0.5337, 0.9906], ["Si", 0.5105, 0.2456, 0.0072], ["Si", 0.805, 0.9636, 0.9976], ["Si", 0.486, 0.7726, 0.9942], ["Si", 0.7858, 0.4737, 0.0058], ["O", 0.614, 0.8938, 0.8384], ["O", 0.1755, 0.6118, 0.5231], ["O", 0.8758, 0.3639, 0.9881], ["O", 0.3809, 0.879, 0.9838], ["Si", 0.5746, 0.6576, 0.6644], ["Si", 0.2607, 0.3699, 0.9078], ["Si", 0.511, 0.536, 0.8638], ["Si", 0.8135, 0.9097, 0.4753], ["O", 0.9563, 0.7875, 0.8545], ["O", 0.2578, 0.8185, 0.5543], ["O", 0.7403, 0.2441, 0.4594], ["Si", 0.3157, 0.7281, 0.7832], ["O", 0.5724, 0.7405, 0.5195], ["O", 0.659, 0.0135, 0.7019], ["O", 0.3613, 0.0751, 0.7575], ["O", 0.2208, 0.8219, 0.4644], ["Si", 0.3254, 0.5825, 0.7024], ["Si", 0.7917, 0.0829, 0.6985], ["O", 0.827, 0.101, 0.6509], ["O", 0.1136, 0.6323, 0.88], ["O", 0.9048, 0.8505, 0.9847], ["O", 0.9661, 0.563, 0.82], ["O", 0.1188, 0.5302, 0.4473], ["O", 0.7365, 0.8297, 0.9051], ["O", 0.375, 0.5891, 0.8711], ["Zr", 0.3732, 0.2431, 0.7365], ["O", 0.2517, 0.8531, 0.768], ["O", 0.6005, 0.6565, 0.8552], ["O", 0.7286, 0.2887, 0.7971], ["O", 0.4386, 0.7608, 0.8081], ["Si", 0.5291, 0.3556, 0.9264], ["O", 0.1067, 0.1175, 0.4285], ["O", 0.0215, 0.7449, 0.6492], ["O", 0.0203, 0.4987, 0.6444], ["O", 0.5671, 0.7988, 0.6469], ["O", 0.0937, 0.5196, 0.7517], ["O", 0.3783, 0.2414, 0.5962], ["O", 0.8953, 0.9648, 0.4384], ["O", 0.9022, 0.3988, 0.7609], ["O", 0.4246, 0.5059, 0.4637], ["O", 0.4062, 0.4797, 0.5969], ["O", 0.2063, 0.3737, 0.6234], ["Si", 0.9658, 0.086, 0.5269], ["O", 0.953, 0.1734, 0.7744], ["O", 0.2383, 0.4668, 0.9457], ["O", 0.6268, 0.9252, 0.5616], ["O", 0.2021, 0.6288, 0.6814], ["Si", 0.9703, 0.6424, 0.8632], ["O", 0.5499, 0.7228, 0.9527], ["O", 0.8858, 0.9618, 0.5146], ["O", 0.4308, 0.2126, 0.678], ["O", 0.3501, 0.9332, 0.6966], ["O", 0.9126, 0.1154, 0.5724], ["Zr", 0.256, 0.9352, 0.5101], ["O", 0.7737, 0.0497, 0.9564], ["O", 0.0203, 0.1847, 0.962], ["O", 0.0166, 0.9602, 0.7949], ["Si", 0.3059, 0.3707, 0.5866], ["O", 0.2161, 0.0393, 0.9597], ["O", 0.446, 0.5947, 0.6747], ["O", 0.0321, 0.7825, 0.5707], ["O", 0.5121, 0.3125, 0.7636], ["O", 0.8649, 0.6292, 0.75], ["Si", 0.716, 0.63, 0.7486], ["O", 0.2464, 0.3037, 0.4565], ["O", 0.0919, 0.3344, 0.6957], ["O", 0.5905, 0.1051, 0.4227], ["Zr", 0.6893, 0.5802, 0.5109], ["Si", 0.0781, 0.3593, 0.6469], ["Si", 0.9569, 0.5315, 0.7723], ["O", 0.9394, 0.3646, 0.439], ["Si", 0.6142, 0.3828, 0.7896], ["O", 0.6189, 0.5863, 0.6223], ["O", 0.6684, 0.9416, 0.482], ["O", 0.2992, 0.4389, 0.7141], ["Si", 0.5538, 0.4641, 0.5977], ["O", 0.4378, 0.9582, 0.5105], ["O", 0.1859, 0.6313, 0.6028], ["Zr", 0.9711, 0.9628, 0.8531], ["O", 0.669, 0.6544, 0.7021], ["O", 0.2122, 0.294, 0.7633], ["O", 0.0983, 0.645, 0.9819], ["O", 0.2318, 0.6395, 0.8116], ["O", 0.0694, 0.0448, 0.8961], ["O", 0.5801, 0.338, 0.6241], ["O", 0.6315, 0.6124, 0.4394], ["O", 0.781, 0.2165, 0.7215], ["Si", 0.6892, 0.9433, 0.8782], ["Si", 0.4824, 0.223, 0.6307], ["O", 0.8066, 0.4418, 0.4991], ["O", 0.3993, 0.9094, 0.4259], ["Si", 0.2726, 0.9707, 0.7378], ["Si", 0.23, 0.5737, 0.8564], ["Si", 0.5813, 0.7645, 0.8191], ["O", 0.7999, 0.7602, 0.4632], ["O", 0.8987, 0.005, 0.7218], ["Si", 0.6483, 0.117, 0.9405], ["O", 0.5427, 0.4347, 0.8298], ["Si", 0.5696, 0.8926, 0.5165], ["Si", 0.9442, 0.1078, 0.62], ["O", 0.5759, 0.4905, 0.907], ["O", 0.0095, 0.2386, 0.6306], ["Zr", 0.5136, 0.9707, 0.6699], ["O", 0.6419, 0.2589, 0.9218], ["O", 0.1097, 0.0477, 0.5232], ["O", 0.661, 0.5005, 0.7638], ["O", 0.2121, 0.427, 0.8643], ["Si", 0.1245, 0.1245, 0.9332], ["O", 0.7383, 0.5538, 0.9677], ["O", 0.8036, 0.0224, 0.8605], ["O", 0.8297, 0.8405, 0.6139], ["Si", 0.8575, 0.3182, 0.4775], ["Si", 0.9787, 0.8395, 0.6133], ["Zr", 0.6998, 0.6564, 0.9207], ["O", 0.6055, 0.4758, 0.5524], ["Si", 0.0045, 0.0426, 0.7549], ["Si", 0.105, 0.6238, 0.6437], ["O", 0.4068, 0.3404, 0.8987], ["Si", 0.1607, 0.3982, 0.7337], ["O", 0.5632, 0.1272, 0.9806], ["O", 0.0232, 0.9798, 0.625], ["O", 0.1373, 0.0349, 0.731], ["Zr", 0.6871, 0.7744, 0.5863], ["O", 0.5364, 0.0847, 0.6253], ["O", 0.9348, 0.2135, 0.5024], ["O", 0.7839, 0.665, 0.5519], ["Si", 0.1609, 0.7051, 0.5602], ["O", 0.861, 0.5999, 0.8925], ["O", 0.1992, 0.2396, 0.9147], ["O", 0.4767, 0.3532, 0.9723], ["O", 0.3591, 0.6527, 0.7437], ["O", 0.2589, 0.3778, 0.5409], ["O", 0.6639, 0.7346, 0.7794], ["Si", 0.8405, 0.2659, 0.7641], ["O", 0.5969, 0.0316, 0.904], ["Zr", 0.2496, 0.4708, 0.4868]]}, "definitions": "The barrier for holes is the channel's valence edge less the insulator's, and that for electrons is the insulator's conduction edge less the channel's. By our own rule, the glass's valence edge passes over one filled level for every 20 anions, which in oxides usually puts it 0.2 to 0.7 eV under the highest, and with nitrogen can put it further. Its conduction edge passes over up to as many empty levels that are spread over fewer than ten atoms.", "run_times": ["r²SCAN and HSE06 on the channel's crystal in our DFT code (8 atoms): 26 s on 16 vCPUs (Intel Xeon).", "melt, quench and vibrations of the glass with PET-MAD, 6 runs (105 atoms): 2,096 to 2,919 s each on 4 vCPUs (AMD EPYC).", "r²SCAN relaxation of the glass in our DFT code, 6 runs (105 atoms): 147 to 298 s each on 16 vCPUs (AMD EPYC, Intel Xeon).", "levels of the glass in our DFT code, once with HSE06 and twice with dielectric-dependent PBE0, 6 runs (105 atoms): 172 to 448 s each on 16 vCPUs (AMD EPYC, Intel Xeon).", "melt and quench of the insulator on the channel with PET-MAD, 10 runs (224 atoms): 577 to 1,143 s each on 16 vCPUs (AMD EPYC, Intel Xeon).", "r²SCAN relaxation of the stack in our DFT code, 10 runs (224 atoms): 92 to 252 s each on 16 vCPUs (AMD EPYC, Intel Xeon)."]}